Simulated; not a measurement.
{"formula": "C7H5FO2", "space_group": "P2_1/c", "property": "band gap", "method": {"name": "HSE06, without phonons or spin–orbit coupling, but for the values that name the coupling", "program": "dft", "known_error": "In our tests on crystals of molecules or rare-gas atoms, HSE06's gap was 2 to 4.6 eV narrower than our G₀W₀'s and 3.8 narrower than one measured band gap, though 0.3 above one edge of absorption."}, "notes": ["Coordinates of k are in the reciprocal axes of the conventional cell."], "structure": {"cell": {"a": 6.337, "b": 3.62, "c": 25.312, "beta": 103.29}, "sites": [["C", "4e", 0.0467, 0.4024, 0.3657], ["C", "4e", 0.057, 0.6776, 0.6877], ["C", "4e", 0.0584, 0.6679, 0.5932], ["C", "4e", 0.2646, 0.6736, 0.2], ["C", "4e", 0.2673, 0.6797, 0.104], ["C", "4e", 0.3662, 0.604, 0.1582], ["C", "4e", 0.3721, 0.5982, 0.0591], ["H", "4e", 0.0201, 0.108, 0.9486], ["H", "4e", 0.0246, 0.1242, 0.7798], ["H", "4e", 0.2074, 0.5218, 0.3751], ["H", "4e", 0.3485, 0.6098, 0.2413], ["H", "4e", 0.3469, 0.6588, 0.9827], ["O", "4e", 0.267, 0.7277, 0.0118], ["O", "4e", 0.4579, 0.5795, 0.9349], ["F", "4e", 0.4326, -0.0391, 0.3283]], "relaxed_in": "r²SCAN+rVV10", "starting_structure": "a measured one from the Crystallography Open Database"}, "values": {"band_gap_eV": 4.34, "gap_type": "indirect", "valence_top_at": "zone-boundary point k = (0.5, 0, 0)", "conduction_bottom_at": "zone-boundary point k = (0.5, 0.5, 0)", "least_direct_gap_eV": 4.48, "least_direct_gap_at": "zone-boundary point k = (0.5, 0, 0)", "band_gap_with_spin_orbit_eV": 4.34}, "ground_state": {"method": "r²SCAN+rVV10", "program": "dft", "energy_above_hull_meV_per_atom": 234, "band_gap_eV": 3.58, "magnetic_order": "none"}, "notes_on_the_results": {"notes": ["Spin–orbit coupling doesn't change the gap in r²SCAN on this structure, and so is taken not to change HSE06's.", "The remaining notes are on the crystal's structure and ground state.", "Its volume ends 8% smaller than in the measured structure from which it began. The calculation leaves out thermal and zero-point expansion."]}, "run_times": {"this_property": ["HSE06 single point with band energies (60 atoms, 15 k-points, bands at 10 k-points): 49 s on 16 vCPUs (Intel Xeon).", "r²SCAN single point, 2 runs (60 atoms): 4 s (20 k-points) and 9 s (80 k-points) on 16 vCPUs (AMD EPYC).", "r²SCAN single point with band energies, 2 runs (60 atoms, 20 k-points): 16 s (bands at 32 k-points) and 32 s (bands at 55 k-points) on 16 vCPUs (Intel Xeon).", "r²SCAN+SOC single point with band energies (60 atoms, 20 k-points, with a search for the band edges over many further k-points): 36 s on 16 vCPUs (Intel Xeon).", "Together these used 39 vCPU-minutes.", "Of these, the runs added for a study of the band edges with spin–orbit coupling (methods run: r²SCAN, r²SCAN+SOC) used 26 vCPU-minutes.", "A calculation may also rest on runs that weren't added for it."]}}